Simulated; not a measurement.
{"formula": "CaBi2InO6", "space_group": "R3", "property": "electric field gradients and quadrupole couplings", "method": {"name": "r²SCAN", "program": "dft", "known_error": "In our tests on 74 crystals, none a known magnet or with a U, 83 quadrupole couplings lay typically 10% from the measured ones, but small ones can be far off, and in four salts with nearly degenerate d orbitals Fe's Mössbauer splittings were mostly 1.6 to 3 times too large."}, "notes": ["The gradients are for atoms at rest. Vzz is the tensor's principal value of largest size. A coupling is the size of eQVzz/h, for the isotope's tabulated quadrupole moment Q (Stone, IAEA, INDC(NDS)-0833, 2021, and for Bi arXiv:2503.19488). A site's number counts its element's sites in the structure's order. The gradients are calculated with harder PAW data than usual, which can change the gradients at elements other than Bi by about a tenth.", "Spin–orbit coupling is left out, which can move the gradients at and beside Bi and In. In our tests it moved some heavy elements' by next to nothing, and Bi's in Bi₂Se₃ by over half.", "The gradients are those of the magnetic state, whose order, uneven filling of the orbitals or slight distortion can give a site a gradient or an asymmetry that the structure's symmetry forbids. Where it makes a site's atoms differ, the largest is given. An NQR line leaves out the hyperfine field of that order, which would split it.", "The remaining notes are on the crystal's structure and ground state.", "The gap of an oxide of Zn, Cd, In or tetravalent Sn in r²SCAN is often half the real one.", "r²SCAN can choose the wrong magnetic order, or give one to a crystal that really has none."], "caution": "The crystal's structure or ground state is in some doubt; see the notes after the results.", "values": {"sites": {"Ca": {"Vzz_1e21_V_per_m2": 1.77, "asymmetry": 0.0, "isotope": "43Ca", "quadrupole_coupling_size_MHz": 1.74, "highest_NQR_line_MHz": 0.373}, "Bi1": {"Vzz_1e21_V_per_m2": -0.49, "asymmetry": 0.0, "Vzz_axis": "along c", "isotope": "209Bi", "quadrupole_coupling_size_MHz": 4.96, "highest_NQR_line_MHz": 0.827}, "Bi2": {"Vzz_1e21_V_per_m2": -6.39, "asymmetry": 0.0, "Vzz_axis": "along c", "isotope": "209Bi", "quadrupole_coupling_size_MHz": 65.2, "highest_NQR_line_MHz": 10.9}, "In": {"Vzz_1e21_V_per_m2": 4.79, "asymmetry": 0.0, "isotope": "115In", "quadrupole_coupling_size_MHz": 89.4, "highest_NQR_line_MHz": 14.9}, "O1": {"Vzz_1e21_V_per_m2": -5.75, "asymmetry": 0.52, "isotope": "17O", "quadrupole_coupling_size_MHz": 3.56, "highest_NQR_line_MHz": 1.02}, "O2": {"Vzz_1e21_V_per_m2": 6.86, "asymmetry": 0.52, "isotope": "17O", "quadrupole_coupling_size_MHz": 4.25, "highest_NQR_line_MHz": 1.22}}}, "structure": {"cell": {"a": 5.817, "c": 15.148}, "sites": [["Ca", "3a", 0, 0, 0], ["Bi", "3a", 0, 0, 0.2146], ["Bi", "3a", 0, 0, 0.7208], ["In", "3a", 0, 0, 0.5069], ["O", "9b", 0.0344, 0.306, 0.1139], ["O", "9b", 0.0551, 0.674, 0.2757]], "relaxed_in": "r²SCAN", "starting_structure": "a calculated one from the Alexandria database"}, "ground_state": {"method": "r²SCAN", "program": "dft", "energy_above_hull_meV_per_atom": 76, "magnetic_order": "ferromagnetic", "kind_of_order_is_decided_in_this_method": false}, "notes_on_the_results": {"notes": ["By Löwdin's projections, Bi1's p orbital along the axis of Vzz holds 0.56 electrons, and the two across it 0.55 each on average; Bi2's p orbital along the axis of Vzz holds 0.55 electrons, and the two across it 0.53 each on average. These counts move charge from anions to cations, so they compare only between sites with like neighbours, and to about 0.03 electron. In our tests an imbalance of under 0.2 electron followed the gradient poorly.", "The remaining notes are on the crystal's structure and ground state.", "The magnetic order is undecided, since the lowest states are too close to rank with confidence.", "The gap depends on the order: in r²SCAN and on the same k-points, another state, with opposed spins and no net moment, has a gap that is 0.23 eV wider.", "By the formula's charges, its Bi has a partly filled s shell, so in the real crystal those ions may split into two valences, and have no moments. In our tests the lowest forms of BaBiO₃, SrBiO₃ and BiO₂ had two Bi sites and no moments."]}, "run_times": {"this_property": ["r²SCAN single point with electric field gradients (10 atoms, 400 k-points, spin-polarised, 800 eV cutoff): 55 s on 16 vCPUs (Intel Xeon).", "r²SCAN single point (10 atoms, 400 k-points, spin-polarised): 18 s on 16 vCPUs (AMD EPYC).", "Together these used 19 vCPU-minutes."]}}